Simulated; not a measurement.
{"formula": "SrIn", "space_group": "Cmcm", "property": "relaxed structure and formation energy", "method": {"name": "r²SCAN", "program": "dft", "known_error": "On alloys and other crystals with few anions or none in our tests, it missed measured formation enthalpies by 0.05 eV per atom and volumes by 1.5% on average. Its competing phases and elements may have used any of our builds. Put on one zero, their energies agreed within 0.13 meV per atom in nine of ten, but about one magnetic run in fifty ended in another state."}, "notes": ["The hull is built from a list of measured and predicted phases of these elements, in the same method. Most of those were relaxed by a learned potential and then loosely by DFT, which in a few left the potential's cell as it was.", "The states at the Fermi level are averaged over about 0.1 eV.", "The formation energy is relative to fcc Sr (ferromagnetic in r²SCAN, unlike the real metal; the moments lower that metal by about 8 meV per Sr atom) and tetragonal In."], "structure": {"cell": {"a": 4.458, "b": 12.791, "c": 4.969}, "sites": [["Sr", "4c", 0, 0.1456, 0.25], ["In", "4c", 0, 0.4289, 0.25]], "relaxed_in": "r²SCAN", "before_relaxation": {"source": "a calculated one from the Alexandria database", "space_group": "Cmcm", "cell": {"a": 4.298, "b": 12.931, "c": 5.099}, "sites": [["Sr", "4c", 0, 0.1478, 0.25], ["In", "4c", 0, 0.4273, 0.25]]}}, "values": {"formation_energy_eV_per_atom": -0.56, "energy_above_hull_meV_per_atom": 0, "cohesive_energy_eV_per_atom": 2.66, "band_gap_eV": 0.0, "states_at_fermi_level_per_eV_per_atom": 0.47, "unenhanced_sommerfeld_coefficient_mJ_per_K2_per_mol_of_atoms": 1.11, "density_g_per_cm3": 4.75, "volume_Å3_per_atom": 35.41, "magnetic_order": "none", "dimensions_of_bonding": 3, "is_polar": false, "nearest_neighbours_Å": {"In–In": 3.08, "Sr–In": 3.47}, "neighbours": {"Sr": "7 In (4 at 3.47, 2 at 3.56 and 1 at 3.62 Å) and 4 Sr at 4.27 Å", "In": "2 In at 3.08 Å (108° apart) and 7 Sr (4 at 3.47, 2 at 3.56 and 1 at 3.62 Å)"}, "lowest_mixture_of_other_formulas": [{"formula": "Sr3In2", "space_group": "C2/c", "share_of_atoms": 0.625, "formation_energy_eV_per_atom": -0.484, "structure_is_by_analogy": true}, {"formula": "SrIn2", "space_group": "P6_3/mmc", "share_of_atoms": 0.375, "formation_energy_eV_per_atom": -0.621, "structure_is_from": "the Materials Project"}], "energy_above_that_mixture_meV_per_atom": -25}, "notes_on_the_results": {"notes": ["DFT reaches this structure both by itself and after a learned potential has taken the relaxation's first steps. No distortion of lower symmetry was looked for, except any that an order of spins or orbitals brings, so the crystal may be unstable against one.", "Another structure of this formula, one from the Materials Project in space group Fdd2, lies 4 meV per atom below the crystal, which counts as a tie, and its volume is about 3% smaller.", "No moments survive from a start with parallel spins."]}, "run_times": {"relaxation_and_ground_state": ["The learned potential PET-MAD, first guess at the structure, which DFT may not use (4 atoms): 17 s on 4 vCPUs (AMD EPYC).", "r²SCAN single point, 4 runs (4 atoms): from 9 s (75 k-points, spin-polarised) to 16 s (216 k-points, spin-polarised, light settings) on 4 vCPUs (Intel Xeon), summing to 46 s.", "r²SCAN relaxation, 2 runs (4 atoms): 12 s (120 k-points, 5 steps) and 23 s (270 k-points, 8 steps) on 4 vCPUs (Intel Xeon).", "r²SCAN relaxation (4 atoms, 1,536 k-points, 6 steps): 13 s on 16 vCPUs (AMD EPYC).", "r²SCAN single point with band energies (4 atoms, 324 k-points, bands at 261 k-points): 11 s on 4 vCPUs (AMD EPYC).", "Together these used 11 vCPU-minutes."]}}